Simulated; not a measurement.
{"formula": "BiAs", "space_group": "Fm-3m", "property": "orbital make-up of the electronic states", "method": {"name": "r²SCAN+rVV10, with Löwdin's projections of the states", "program": "our DFT code", "known_error": "In our tests on 61 crystals, our DFT code and VASP agreed within 0.05 eV on a centre and 1 point on a share nine times in ten, but another choice of orbitals often changes a share by 10 to 60% of itself, and typically moves a centre by 0.1 eV, or by 0.3 for an early metal's d and 0.7 for a metal's p."}, "notes": ["Our DFT code projects the states on free atoms' orbitals, made orthogonal by Löwdin's method, and our own script averages over energy, so counts and shares are approximate.", "A shell's centre is the mean energy of the middle 80% of its filled states, over all its element's atoms, and its marks are the means around their 10% and 90% points. Its count includes its share of the bonds, so a formally empty shell has one too.", "Energies are from the Fermi level, and states are counted down to −17 eV. A shell may have gaps between its marks, so its centre is a mean and needn't be a level. Weight in a distant band can pull a mark far out, and the centre too.", "Densities of states are of both spins, and are converged to about 5%, except beside narrow peaks and in dips. Those at the Fermi level are averaged over about 0.1 eV, so beside a steep edge they take in its tail.", "The rest of the states lies in shells that aren't named, such as most elements' outer s, or in no orbital, as between the atoms.", "These states are calculated without spin–orbit coupling, which would split Bi 6p.", "The remaining notes are on the crystal's structure and ground state.", "The ground state's two gaps alone don't show whether spin–orbit coupling has inverted the bands."], "caution": "The crystal's structure or ground state is in some doubt; see the notes after the results.", "values": {"filled_shells": {"Bi 6s": {"electrons_per_atom": 1.9, "centre_eV": -10.94, "lower_mark_eV": -13.3, "upper_mark_eV": -4.7}, "Bi 6p": {"electrons_per_atom": 2.6, "centre_eV": -3.77, "lower_mark_eV": null, "upper_mark_eV": -1.3}, "As 4s": {"electrons_per_atom": 1.8, "centre_eV": -10.6, "lower_mark_eV": -13.1, "upper_mark_eV": -6.0}, "As 4p": {"electrons_per_atom": 3.7, "centre_eV": -2.8, "lower_mark_eV": -7.3, "upper_mark_eV": -0.7}}, "states_at_the_fermi_level_per_eV_per_atom": 0.038, "mean_states_per_eV_per_atom_in_ranges_from_the_fermi_level": {"−1.5 to 0 eV": 0.47, "−0.3 to 0 eV": 0.052, "0 to 0.3 eV": 0.082, "0 to 1.5 eV": 0.44}, "shares_at_the_fermi_level_percent": {"Bi 6p": 57, "As 4p": 31, "Bi 6s": 6, "As 4s": 3, "the rest": 3}, "states_at_the_fermi_level_per_eV_per_atom_of_its_element": {"Bi 6s": 0.004, "Bi 6p": 0.043, "As 4s": 0.002, "As 4p": 0.023}}, "structure": {"cell": {"a": 5.962}, "sites": [["Bi", "4a", 0, 0, 0], ["As", "4b", 0.5, 0.5, 0.5]], "relaxed_in": "r²SCAN+rVV10", "starting_structure": "a calculated one from the Alexandria database"}, "ground_state": {"method": "r²SCAN+rVV10", "program": "our DFT code", "energy_above_hull_meV_per_atom": 51, "magnetic_order": "none"}, "notes_on_the_results": {"notes": ["Part of Bi 6p lies far down, among the s bands, which pull its lower mark down to −9.9 eV, so that isn't given as a value.", "Within 1.5 eV of the Fermi level the density of states, per eV and atom and averaged over about 0.1 eV, is highest (0.72) at −0.60 eV. Within 1.5 eV of the Fermi level it is lowest (0.009) at −0.05 eV.", "The remaining notes are on the crystal's structure and ground state.", "The crystal lies 51 meV per atom above another structure of this formula, one built by analogy with a form of SbAs, in space group R3m.", "The ground state's bands, in r²SCAN+rVV10, touch or overlap only slightly, and that functional can close a real gap."]}, "run_times": {"this_property": ["Our DFT code, r²SCAN+rVV10 single point with density of states (2 atoms, 10×10×10 k-mesh, 19×19×19 k-mesh for the density of states): 15 s on 4 vCPUs (Intel Xeon)."]}}